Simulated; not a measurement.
{"formula": "RhGa", "space_group": "Pm-3m", "property": "Seebeck coefficient against doping and temperature", "of": {"carriers": "holes"}, "method": {"name": "Boltzmann equation at a constant relaxation time, on r²SCAN's bands with spin–orbit coupling", "program": "The DFT code and BoltzTraP2 26.3.1", "known_error": "In our tests on six undoped semimetals at 300 K, it had the wrong sign in four, and missed the measured coefficients by 9 to 177 μV/K. In later tests with the DFT code on ScAs and WSi₂, whose bands overlap by over 1 eV, it had the right signs, and missed their small coefficients by up to 7 μV/K. Our only test on a doped crystal whose bands overlap by over 0.1 eV in r²SCAN was Cu₃SbSe₄, which is really a semiconductor, and there it missed measured coefficients by up to 340 μV/K."}, "notes": ["Each mass is that of one parabolic band with as many holes and the same conductivity or Seebeck coefficient. Those are of the holes alone, and count the undoped crystal's own among them. The Seebeck mass is null where no such band was found.", "While one sign of carrier conducts, the coefficient depends on how the relaxation time changes with energy, and not on its length. The second set of values has scattering in proportion to the density of states, which in doped crystals missed measurements by more, nearly always falling short, and sometimes had the wrong sign. Among undoped semimetals it had the measured sign in CoSi, NbP, NbAs, TaAs and ScAs, but on r²SCAN's bands not in Fe₂VAl.", "Doping only moves the Fermi level in the static crystal's bands, which is crude at 10²¹ per cm³. Phonon drag and polarons are left out, and whether the crystal can be so doped or so heated isn't calculated."], "caution": "Some of these results are doubtful; see the notes after them.", "structure": {"cell": {"a": 3.003}, "sites": [["Rh", "1a", 0, 0, 0], ["Ga", "1b", 0.5, 0.5, 0.5]], "relaxed_in": "r²SCAN", "starting_structure": "a measured one from the Crystallography Open Database"}, "values": {"net_doping_per_cm3": [1e+18, 1e+19, 1e+20, 1e+21], "seebeck_coefficient_microvolt_per_K": {"300 K": [-4, -4, -4, -4], "600 K": [-9, -9, -9, -8], "900 K": [-14, -14, -14, -13]}, "seebeck_coefficient_with_scattering_by_density_of_states_microvolt_per_K": {"300 K": [13, 13, 13, 10], "600 K": [26, 26, 25, 20], "900 K": [33, 33, 32, 27]}, "conductivity_over_relaxation_time_1e18_per_ohm_m_s": {"300 K": [560, 560, 560, 550], "600 K": [560, 560, 560, 550], "900 K": [560, 560, 560, 550]}, "undoped_seebeck_coefficient_microvolt_per_K": {"300 K": -4, "600 K": -9, "900 K": -14}, "undoped_seebeck_coefficient_with_scattering_by_density_of_states_microvolt_per_K": {"300 K": 13, "600 K": 26, "900 K": 33}, "undoped_conductivity_over_relaxation_time_1e18_per_ohm_m_s": {"300 K": 560, "600 K": 560, "900 K": 560}, "undoped_carriers_of_each_sign_per_cm3": {"300 K": 4.7e+21, "600 K": 4.7e+21, "900 K": 4.9e+21}, "fermi_level_below_the_valence_band_top_eV": {"300 K": [1.02, 1.02, 1.03, 1.07], "600 K": [1.03, 1.03, 1.04, 1.08], "900 K": [1.05, 1.05, 1.06, 1.1]}, "conductivity_mass_in_electron_masses": {"300 K": [0.34, 0.34, 0.34, 0.35], "600 K": [0.34, 0.34, 0.34, 0.36], "900 K": [0.35, 0.35, 0.35, 0.37]}, "seebeck_mass_in_electron_masses": {"300 K": [null, null, null, null], "600 K": [0.21, 0.21, 0.21, null], "900 K": [0.24, 0.24, 0.23, 0.22]}, "overlap_of_these_bands_eV": 1.59}, "ground_state": {"method": "r²SCAN", "program": "dft", "energy_above_hull_meV_per_atom": 0, "magnetic_order": "none"}, "notes_on_the_results": {"notes": ["The undoped crystal's own electrons and holes change the coefficient by 10 μV/K or more up to 10²¹ per cm³ at 300 K, up to 10²¹ at 600 K and up to 10²¹ at 900 K, and the second set's often at heavier doping and lower temperature too. Those values, of which some even have their sign reversed, hang on the overlap, and on giving electrons and holes the same relaxation time. HSE06 gives these bands no gap.", "The bands have an overlap of 1.59 eV, against an overlap of 1.47 eV without spin–orbit coupling. A narrow gap or an overlap can change much with the method, and these results with it.", "Within 0.3 eV of their top, the valence bands have maxima at a point near k = (0.5, 0.5, 0.27) (6 valleys). Here k is in the reciprocal axes of the conventional cell. Valleys with a barrier of under 15 meV between them count as one.", "BoltzTraP2 interpolated the bands from 804 k-points that symmetry leaves distinct, and misses further points in and around the overlap by about 2 meV.", "If the real crystal has a gap, even HSE06 may leave it too narrow or closed, since the structure was relaxed without one, which can move the bonds that set it.", "The undoped values hang on the overlap, and the coefficient above all on the assumption that electrons and holes have the same relaxation time. At 300, 600 and 900 K the two sets disagree even in its sign, so the bands alone don't settle it.", "No doping that was calculated gives the coefficient the carriers' own sign, so they have no power factor."]}, "run_times": {"this_property": ["r²SCAN+SOC single point with band energies, 4 runs (2 atoms, 2,048 k-points): from 8 s (bands at 60 k-points) to 16 s (bands at 257 k-points) on 4 vCPUs (AMD EPYC), summing to 48 s.", "BoltzTraP2, band interpolation and Boltzmann transport (2 atoms, 5 bands, 804 irreducible k-points): 87 s on 4 vCPUs (AMD EPYC).", "BoltzTraP2, band interpolation and search for valleys (2 atoms, 5 bands, 804 irreducible k-points): 78 s on 4 vCPUs (AMD EPYC).", "Together these used 14 vCPU-minutes."]}}